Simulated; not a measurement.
{"formula": "CrRu5Ga4", "space_group": "P4/mmm", "property": "relaxed structure and formation energy", "method": {"name": "r²SCAN", "program": "dft", "known_error": "On magnetic metals in our tests, it missed measured formation enthalpies by 0.08 eV per atom and volumes by 2% on average. Its competing phases and elements may have used any of our builds. Put on one zero, their energies agreed within 0.13 meV per atom in nine of ten, but about one magnetic run in fifty ended in another state."}, "notes": ["A learned potential took the relaxation's first steps, and DFT finished it. No distortion of lower symmetry was looked for, except any that an order of spins or orbitals brings, so the crystal may be unstable against one.", "The hull is built from a list of measured and predicted phases of these elements, in the same method. Most of those were relaxed by a learned potential and then loosely by DFT, which in a few left the potential's cell as it was.", "In our tests the cohesive energies of 22 transition metals missed by 0.4 eV per atom on average, and a compound carries its elements' errors in proportion.", "The states at the Fermi level are averaged over about 0.1 eV.", "A label such as Ru1 counts that element's sites, in the structure's order.", "Our list of phases has no other structure of this formula, so none was compared.", "r²SCAN puts the magnetic metals Cr, Fe and Co too low in energy beside many of their compounds, so one that has been made can seem unstable, most of all where that element is among its competing phases. In our tests, the formation energies of CoSb, Co₂P, Zr₂Co, HfCo₂, FeGe, FeSi and Cr₃Si lay about 0.1 to 0.2 eV per atom above measured ones, but those of Pt's alloys with Cr or Fe (CrPt₃, FePt, FePt₃ and Fe₃Pt) lay about as far below.", "r²SCAN can give a metal moments that are too large, or that the real one lacks, and can choose the wrong order."], "structure": {"cell": {"a": 2.985, "c": 15.029}, "sites": [["Cr", "1a", 0, 0, 0], ["Ru", "1d", 0.5, 0.5, 0.5], ["Ru", "2h", 0.5, 0.5, 0.0984], ["Ru", "2h", 0.5, 0.5, 0.2982], ["Ga", "2g", 0, 0, 0.2004], ["Ga", "2g", 0, 0, 0.3997]], "relaxed_in": "r²SCAN", "before_relaxation": {"source": "a calculated one from the Alexandria database", "space_group": "P4/mmm", "cell": {"a": 3.011, "c": 15.165}, "sites": [["Cr", "1a", 0, 0, 0], ["Ru", "1d", 0.5, 0.5, 0.5], ["Ru", "2h", 0.5, 0.5, 0.0969], ["Ru", "2h", 0.5, 0.5, 0.2978], ["Ga", "2g", 0, 0, 0.1994], ["Ga", "2g", 0, 0, 0.399]]}}, "values": {"formation_energy_eV_per_atom": -0.269, "energy_above_hull_meV_per_atom": 23, "cohesive_energy_eV_per_atom": 4.9, "band_gap_eV": 0.0, "states_at_fermi_level_per_eV_per_atom": 0.67, "unenhanced_sommerfeld_coefficient_mJ_per_K2_per_mol_of_atoms": 1.59, "density_g_per_cm3": 10.37, "volume_Å3_per_atom": 13.39, "magnetic_order": "antiferromagnetic", "kind_of_order_is_decided_in_this_method": true, "net_moment_μB_per_formula_unit": 0.0, "dimensions_of_bonding": 3, "is_polar": false, "nearest_neighbours_Å": {"Ru–Ga": 2.57, "Cr–Ru": 2.58}, "neighbours": {"Cr": "8 Ru at 2.58 Å, 4 Cr at 2.98 Å and 2 Ga at 3.01 Å", "Ru1": "8 Ga at 2.59 Å and 6 Ru (4 at 2.98 and 2 at 3.03 Å)", "Ru2": "4 Cr at 2.58 Å, 4 Ga at 2.61 Å and 6 Ru (1 at 2.96, 4 at 2.98 and 1 at 3.00 Å)", "Ru3": "8 Ga (4 at 2.57 and 4 at 2.60 Å) and 6 Ru (4 at 2.98, 1 at 3.00 and 1 at 3.03 Å)", "Ga1": "8 Ru (4 at 2.57 and 4 at 2.61 Å), 5 Ga (4 at 2.98 and 1 at 3.00 Å) and 1 Cr at 3.01 Å", "Ga2": "8 Ru (4 at 2.59 and 4 at 2.60 Å) and 6 Ga (4 at 2.98, 1 at 3.00 and 1 at 3.02 Å)"}, "lowest_mixture_of_other_formulas": [{"formula": "CrRu6Ga5", "space_group": "Immm", "share_of_atoms": 0.9, "formation_energy_eV_per_atom": -0.301, "structure_is_by_analogy": true}, {"formula": "Ru2CrGa", "space_group": "Fm-3m", "share_of_atoms": 0.1, "formation_energy_eV_per_atom": -0.207, "structure_is_from": "the Materials Project"}], "energy_above_that_mixture_meV_per_atom": 23}, "notes_on_the_results": {"notes": ["The formation energy is relative to antiferromagnetic bcc Cr, hcp Ru and α-Ga."]}, "run_times": {"relaxation_and_ground_state": ["The learned potential PET-OMat, first guess at the structure, which DFT may not use (10 atoms): 10 s on 4 vCPUs (AMD EPYC).", "r²SCAN single point, 5 runs (10 atoms): from 11 s (288 k-points, light settings) to 42 s (676 k-points, spin-polarised) on 4 vCPUs (AMD EPYC), summing to 1.9 min.", "r²SCAN single point, 11 runs (spin-polarised): from 11 s (20 atoms, 128 k-points, light settings) to 52 s (40 atoms, 108 k-points, light settings) on 16 vCPUs (AMD EPYC), summing to 3.6 min.", "r²SCAN relaxation, 3 runs (spin-polarised): from 14 s (10 atoms, 324 k-points, 5 steps) to 42 s (20 atoms, 338 k-points, 4 steps) on 16 vCPUs (AMD EPYC), summing to 79 s.", "r²SCAN single point, 2 runs (10 atoms, spin-polarised, light settings): 51 s (288 k-points) and 75 s (256 k-points) on 4 vCPUs (AMD EPYC).", "r²SCAN single point with band energies (20 atoms, 338 k-points, bands at 126 k-points, spin-polarised): 46 s on 16 vCPUs (AMD EPYC).", "Together these used 1.8 vCPU-hours."]}}